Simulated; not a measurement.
{"formula": "Sr2PdGa2", "space_group": "C2/m", "property": "electric field gradients and quadrupole couplings", "method": {"name": "r²SCAN", "program": "our DFT code", "known_error": "In our tests on 74 crystals, 83 quadrupole couplings of various elements lay typically 10% from the measured ones, and within 25% four times in five, though small ones can be far off."}, "notes": ["The gradients are for atoms at rest. Vzz is the tensor's principal value of largest size. A coupling is the size of eQVzz/h, for the isotope's tabulated quadrupole moment Q (Stone, IAEA, INDC(NDS)-0833, 2021). A site's number counts its element's sites in the structure's order.", "The gradient at Pd is what is left of large parts that cancel. In our repeats of gradients over 0.3 × 10²¹ V/m² that passed our other checks, our DFT code's and VASP's sizes differed by over a quarter at 3 of 36 sites of Pd and 12 of 55 of Pt."], "caution": "Some of these results are doubtful; see the notes after them.", "structure": {"cell": {"a": 11.629, "b": 4.384, "c": 11.396, "beta": 115.49}, "sites": [["Sr", "4i", 0.008, 0, 0.1641], ["Sr", "4i", 0.1913, 0, 0.6132], ["Pd", "4i", 0.2967, 0, 0.1651], ["Ga", "4i", 0.3082, 0, 0.9404], ["Ga", "4i", 0.4884, 0, 0.6156]], "relaxed_in": "r²SCAN", "starting_structure": "a calculated one from the Alexandria database"}, "values": {"sites": {"Sr1": {"Vzz_1e21_V_per_m2": 3.3, "asymmetry": 0.66, "isotope": "87Sr", "quadrupole_coupling_size_MHz": 24.3, "highest_NQR_line_MHz": 3.91}, "Sr2": {"Vzz_1e21_V_per_m2": -1.82, "asymmetry": 0.29, "isotope": "87Sr", "quadrupole_coupling_size_MHz": 13.4, "highest_NQR_line_MHz": 2.22}, "Pd": {"Vzz_1e21_V_per_m2": -5.43, "asymmetry": 0.82, "isotope": "105Pd", "quadrupole_coupling_size_MHz": 86.7, "highest_NQR_line_MHz": 23.6}, "Ga1": {"Vzz_1e21_V_per_m2": 4.14, "asymmetry": 0.84, "Vzz_axis": "at 67° to its shortest bond (to Pd)", "isotope": "69Ga", "quadrupole_coupling_size_MHz": 17.1, "highest_NQR_line_MHz": 9.52}, "Ga2": {"Vzz_1e21_V_per_m2": 5.94, "asymmetry": 0.11, "Vzz_axis": "along b", "isotope": "69Ga", "quadrupole_coupling_size_MHz": 24.5, "highest_NQR_line_MHz": 12.3}}}, "ground_state": {"method": "r²SCAN", "program": "our DFT code", "energy_above_hull_meV_per_atom": 44, "magnetic_order": "none"}, "notes_on_the_results": {"notes": ["By Löwdin's projections, Ga1's p orbital along the axis of Vzz holds 0.69 electrons, and the two across it 0.72 each on average; Ga2's p orbital along the axis of Vzz holds 0.71 electrons, and the two across it 0.81 each on average. These counts move charge from anions to cations, so they compare only between sites with like neighbours, and to about 0.03 electron. In our tests an imbalance of under 0.2 electron followed the gradient poorly.", "At Sr1, Sr2 and Pd, a coarser mesh of k-points may change the gradient by up to a quarter, or by 0.04 × 10²¹ V/m² where it is small.", "Where the asymmetry is near 1, Vzz's sign and axis say little."]}, "run_times": {"this_property": ["Our DFT code, r²SCAN single point with electric field gradients, 2 runs (10 atoms): 27 s (864 k-points) and 44 s (1,680 k-points) on 16 vCPUs (AMD EPYC).", "Our DFT code, r²SCAN single point (10 atoms, 400 k-points): 21 s on 16 vCPUs (AMD EPYC).", "Together these used 25 vCPU-minutes."]}}